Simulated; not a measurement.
{"formula": "RbNa2AcBr6", "space_group": "R3", "property": "effective masses", "method": {"name": "r²SCAN+rVV10 without spin–orbit coupling or phonons, as the bare bands' conductivity masses, averaged over each edge's carriers at 300 K", "program": "The DFT code and BoltzTraP2 26.3.1"}, "notes": ["A carrier's mass is the harmonic mean over directions.", "The distance to the next band is the least at one k-point, among the states within 0.1 eV of the edge.", "Spin–orbit coupling on its heavy atoms can change the masses markedly.", "Coordinates of k are in the reciprocal axes of the conventional cell.", "The remaining notes are on the crystal's structure and ground state.", "The gap of a halide in r²SCAN+rVV10 is typically 25 to 35% too narrow, by our tests.", "With spin–orbit coupling a gap in r²SCAN+rVV10 is usually too narrow, so it needn't be nearer the real one than the gap without."], "caution": "Some of these results are doubtful; see the notes after them.", "values": {"electron_mass_mₑ": 0.38, "electron_masses_by_direction_mₑ": {"in the ab plane": 0.38, "along c": 0.39}, "electron_density_of_states_mass_mₑ": 0.37, "effective_density_of_conduction_states_at_300_K_per_cm3": 5.7e+18, "conduction_bottom_at": "Γ", "distance_to_the_next_conduction_band_eV": 0.53, "hole_mass_mₑ": 8.6, "hole_masses_by_direction_mₑ": {"in the ab plane": 6.7, "along c": 19}, "hole_density_of_states_mass_mₑ": 15, "effective_density_of_valence_states_at_300_K_per_cm3": 1.5e+21, "valence_top_at": "zone-boundary point k = (0, 0.5, 1)", "distance_to_the_next_valence_band_eV": 0.0}, "structure": {"cell": {"a": 7.711, "c": 20.289}, "sites": [["Rb", "3a", 0, 0, 0], ["Na", "3a", 0, 0, 0.2118], ["Na", "3a", 0, 0, 0.7221], ["Ac", "3a", 0, 0, 0.5224], ["Br", "9b", 0.0305, 0.3421, 0.7932], ["Br", "9b", 0.0891, 0.7437, 0.2912]], "relaxed_in": "r²SCAN+rVV10", "starting_structure": "a calculated one from the Alexandria database"}, "ground_state": {"method": "r²SCAN+rVV10", "program": "dft", "energy_above_hull_meV_per_atom": 74, "magnetic_order": "none"}, "notes_on_the_results": {"notes": ["With spin–orbit coupling the valence top is at Γ, so the holes' masses may differ from these."], "on_the_method": {"known_error": "We have no test on bands as narrow as its holes', whose masses depend strongly on the functional, and whose real carriers often hop as small polarons, while in our tests the electrons' masses of 12 semiconductors were 8% off HSE06's."}}, "run_times": {"this_property": ["r²SCAN+rVV10 single point with band energies (10 atoms, 3×3×3 k-mesh, bands at 30 k-points): 46 s on 4 vCPUs (AMD EPYC).", "r²SCAN+rVV10 single point with band energies, 4 runs (10 atoms, 3×3×3 k-mesh): from 31 s (bands at 80 k-points) to 1.8 min (bands at 320 k-points) on 16 vCPUs, summing to 3.7 min.", "BoltzTraP2, band interpolation and Boltzmann transport (10 atoms, 9 bands, 275 irreducible k-points): 7 s on 4 vCPUs (AMD EPYC).", "Together these used 63 vCPU-minutes."]}}